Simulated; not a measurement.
{"formula": "Cr(O2)F2", "space_group": "C2/m", "property": "orbital make-up of the electronic states", "method": {"name": "r²SCAN+rVV10, with Löwdin's projections of the states", "program": "our DFT code", "known_error": "In our tests on 61 crystals, our DFT code and VASP agreed within 0.05 eV on a centre and 1 point on a share nine times in ten, but another choice of orbitals often changes a share by 10 to 60% of itself, and typically moves a centre by 0.1 eV, or by 0.3 for an early metal's d and 0.7 for a metal's p."}, "notes": ["Our DFT code projects the states on free atoms' orbitals, made orthogonal by Löwdin's method, and our own script averages over energy, so counts and shares are approximate.", "A shell's centre is the mean energy of the middle 80% of its filled states, over all its element's atoms, and its marks are the means around their 10% and 90% points. Its count includes its share of the bonds, so a formally empty shell has one too.", "What a shell has below the lowest energy that is counted, as in the 2s bands of N, O and F, is left out, so its count can be short.", "Energies are from the valence-band top, and states are counted down to −12 eV. A shell may have gaps between its marks, so its centre is a mean and needn't be a level. Weight in a distant band can pull a mark far out, and the centre too.", "The shares of the highest filled and the lowest empty state are means over any states that are degenerate with them. Those within 0.3 eV can differ, since a flatter band nearby can outweigh that state.", "The rest of the states lies in shells that aren't named, such as most elements' outer s, or in no orbital, as between the atoms. Most metals' empty p shells aren't projected on, so their neighbours' counts and shares take in part of that weight.", "The remaining notes are on the crystal's structure and ground state.", "Without a U, the gap in r²SCAN+rVV10 of a compound with moments on an open d shell can be several times too narrow.", "r²SCAN+rVV10 can choose the wrong magnetic order, or give one to a crystal that really has none."], "caution": "The crystal's structure or ground state is in some doubt; see the notes after the results.", "values": {"filled_shells": {"Cr 3d": {"electrons_per_atom": 3.9, "centre_eV": -2.43, "lower_mark_eV": -6.4, "upper_mark_eV": -0.7}, "O 2p": {"electrons_per_atom": 4.1, "centre_eV": -4.71, "lower_mark_eV": -7.5, "upper_mark_eV": -0.8}, "F 2p": {"electrons_per_atom": 5.6, "centre_eV": -4.89, "lower_mark_eV": -6.4, "upper_mark_eV": -3.4}}, "shares_within_0.3_eV_of_the_valence_band_top_percent": {"O 2p": 94, "Cr 3d": 3, "F 2p": 1, "the rest": 2}, "shares_within_0.3_eV_of_the_conduction_band_bottom_percent": {"O 2p": 94, "Cr 3d": 3, "F 2p": 1, "the rest": 2}, "shares_of_the_highest_filled_state_percent": {"O 2p": 97, "F 2p": 1, "the rest": 2}, "shares_of_the_lowest_empty_state_percent": {"O 2p": 97, "F 2p": 1, "the rest": 2}}, "structure": {"cell": {"a": 9.611, "b": 2.944, "c": 4.541, "beta": 110.57}, "sites": [["Cr", "2a", 0, 0, 0], ["O", "4i", 0.057, 0, 0.4523], ["F", "4i", 0.3671, 0, 0.9688]], "relaxed_in": "r²SCAN+rVV10", "starting_structure": "a calculated one from the Alexandria database"}, "ground_state": {"method": "r²SCAN+rVV10", "program": "our DFT code", "energy_above_hull_meV_per_atom": 207, "magnetic_order": "antiferromagnetic"}, "notes_on_the_results": {"notes": ["The remaining notes are on the crystal's structure and ground state.", "The crystal's relaxation began in space group P-1 with 5 atoms in the primitive cell, and ended within 0.03 Å of the higher symmetry of space group C2/m.", "Another structure of this formula, a measured one (COD 4339750) in space group P2_1/c, lies 92 meV per atom below the crystal."]}, "run_times": {"this_property": ["Our DFT code, r²SCAN+rVV10 single point with density of states (10 atoms, 180 k-points, 1,690-point k-mesh for the density of states, spin-polarised): 2.3 min on 16 vCPUs (Intel Xeon)."]}}